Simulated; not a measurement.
{"formula": "CsCoS2", "space_group": "C2/m", "property": "relaxed structure and formation energy", "method": {"name": "r²SCAN+rVV10", "program": "dft"}, "notes": ["A learned potential took the relaxation's first steps, and DFT finished it. No distortion of lower symmetry was looked for, except any that an order of spins or orbitals brings, so the crystal may be unstable against one.", "The hull is built from a list of measured and predicted phases of these elements, in the same method. Most of those were relaxed by a learned potential and then loosely by DFT, which in a few left the potential's cell as it was.", "In our tests the cohesive energies of 22 transition metals missed by 0.4 eV per atom on average, and a compound carries its elements' errors in proportion.", "A label such as S1 counts that element's sites, in the structure's order.", "Its gap is called direct or indirect in the zone of the magnetic cell, which is twice as large as the crystal's primitive cell and folds its bands.", "r²SCAN's large moments can open a gap in a chalcogenide or pnictide of Fe, Co or Ni that is really a metal, as FeSe is, though a real gap may also be over twice as wide.", "r²SCAN+rVV10 can choose the wrong magnetic order, or give one to a crystal that really has none."], "caution": "Some of these results are doubtful; see the notes after them.", "structure": {"cell": {"a": 13.045, "b": 5.381, "c": 7.025, "beta": 117.68}, "sites": [["Cs", "4i", 0.1717, 0, 0.6489], ["Co", "4g", 0, 0.252, 0], ["S", "4i", 0.1491, 0, 0.1216], ["S", "4i", 0.4851, 0, 0.7419]], "relaxed_in": "r²SCAN+rVV10", "before_relaxation": {"source": "a calculated one from the Alexandria database", "space_group": "C2/c", "cell": {"a": 7.538, "b": 12.251, "c": 5.256, "beta": 110.16}, "sites": [["Cs", "4e", 0, 0.1462, 0.25], ["Co", "4e", 0, 0.4998, 0.25], ["S", "8f", 0.1706, 0.4023, 0.0842]]}}, "values": {"formation_energy_eV_per_atom": -0.864, "energy_above_hull_meV_per_atom": 14, "cohesive_energy_eV_per_atom": 3.84, "band_gap_eV": 0.11, "gap_is_direct": false, "least_direct_gap_eV": 0.47, "density_g_per_cm3": 3.89, "volume_Å3_per_atom": 27.29, "magnetic_order": "antiferromagnetic", "kind_of_order_is_decided_in_this_method": true, "net_moment_μB_per_formula_unit": 0.0, "dimensions_of_bonding": 3, "is_polar": false, "nearest_neighbours_Å": {"Co–S": 2.19, "Cs–S": 3.44}, "neighbours": {"Cs": "9 S at 3.44 to 3.88 Å [1 more S at 4.53 Å]", "Co": "4 S at 2.19 Å and 2 Co at 2.67 and 2.71 Å [CoS₄ tetrahedron, angles 104 to 115°]", "S1": "2 Co at 2.19 Å (76° apart) and 4 Cs (2 at 3.44, 1 at 3.47 and 1 at 3.58 Å)", "S2": "2 Co at 2.19 Å (75° apart) and 5 Cs (2 at 3.71, 1 at 3.83 and 2 at 3.88 Å)"}, "shortest_distances_of_other_pairs_Å": {"Cs–Cs": 3.97}, "lowest_mixture_of_other_formulas": [{"formula": "Cs2Co3S4", "space_group": "Ibam", "share_of_atoms": 0.625, "formation_energy_eV_per_atom": -0.863, "structure_is_from": "the Materials Project"}, {"formula": "Cs2S3", "space_group": "Cmc2_1", "share_of_atoms": 0.278, "formation_energy_eV_per_atom": -1.021, "structure_is_from": "the Materials Project"}, {"formula": "Co3S4", "space_group": "Fd-3m", "share_of_atoms": 0.097, "formation_energy_eV_per_atom": -0.559, "structure_is_from": "the Materials Project"}], "energy_above_that_mixture_meV_per_atom": 14}, "notes_on_the_results": {"notes": ["The crystal's relaxation began in space group C2/c with 8 atoms in the primitive cell, and didn't keep that symmetry.", "Through its 4 S, Co shares edges with 2 Co. That count leaves out Cs.", "The formation energy is relative to bcc Cs, ferromagnetic fcc Co (lower in r²SCAN+rVV10 than its usual form) and orthorhombic S₈.", "Another structure of this formula, one built by analogy with a form of CsFeS₂, in space group Immm, lies 3 meV per atom below the crystal, which counts as a tie, and its volume is about 2% larger.", "The pattern of the opposed spins is in doubt, since the order that was lowest in rougher runs seems to lack a change of structure by which the ground state gained."], "on_the_method": {"known_error": "On compounds with a large volume per atom in our tests, it missed measured formation enthalpies by 0.06 eV per atom and volumes by 1.7% on average. Its competing phases and elements may have used any of our builds. Put on one zero, their energies agreed within 0.13 meV per atom in nine of ten, but about one magnetic run in fifty ended in another state."}}, "run_times": {"relaxation_and_ground_state": ["The learned potential PET-OMat, first guess at the structure, which DFT may not use (8 atoms): 7 s on 4 vCPUs (AMD EPYC).", "r²SCAN+rVV10 single point, 2 runs (8 atoms): 12 s (150 k-points, light settings) and 15 s (45 k-points, spin-polarised) on 4 vCPUs (Intel Xeon).", "r²SCAN+rVV10 single point, 22 runs (spin-polarised): from 7 s (8 atoms, 150 k-points, light settings) to 42 s (16 atoms, 80 k-points, light settings) on 16 vCPUs (Intel Xeon), summing to 7.7 min.", "r²SCAN+rVV10 relaxation, 11 runs: from 19 s (8 atoms, 200 k-points, 6 steps) to 3.1 min (16 atoms, 112 k-points, spin-polarised, 9 steps) on 16 vCPUs (Intel Xeon), summing to 11 min.", "r²SCAN+rVV10 single point with band energies, 2 runs (16 atoms, 112 k-points, spin-polarised): 34 s (bands at 31 k-points) and 60 s (bands at 175 k-points) on 16 vCPUs (Intel Xeon).", "Together these used 5.4 vCPU-hours."]}}